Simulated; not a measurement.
{"material": "amorphous SiO₂/largely crystalline HfO₂ with an oxide layer of 50% Ca and 50% Na", "family": "dipole layers between amorphous silica and largely crystalline hafnia", "design": {"dopant": "Na", "codopant": "Ca", "share": 50}, "added_cations_1e14_per_cm2": {"Ca": 3.63, "Na": 3.63}, "method": "Learned potentials made this structure. NEP89 quenched the two films, and PET-MAD relaxed them, and then, with every mass set to 25 u, melted the middle of the stack at 5000 K, held it at 3200 K for 4.5 ps, cooled it to 1400 K in 9 ps and then to 100 K, and relaxed it. r²SCAN at 500 eV (PAW, Γ point, dipole correction) then relaxed it for up to 12 steps, towards 0.12 eV/Å. Atoms tagged 0 stayed where the potentials put them, and those tagged 2 moved as one body. The undoped stacks' and crystalline oxides' values were calculated beforehand in the DFT code, with the same PAW files. A threshold shift is the vacuum step of a blank, which is the same stack with a layer of HfO₂, less this stack's.", "check_against_measurements": "This method missed its check: for six elements, differences between mean shifts were 0.32 V off, where 0.25 was allowed and predicting no change gives 0.44. That supports a large change's direction, and not its size. The other quantities are unchecked. No measured shift was compared for Ca. No measured shift was compared for Na.", "limits": "There is no silicon channel, gate metal or fixed charge, and the layer was put at the interface by hand. The potentials have no explicit long-range electrostatics. PET-MAD's energies favour large dipoles more than r²SCAN's do, so it probably exaggerates differences between layers. The slab's free faces can set its gap. The melt's height is fixed by an assumed volume for each oxide, which the added thickness mostly repeats.", "note": "This is one small glass. Its step scatters from glass to glass by 0.6 to 1.2 V, depending on the layer, so only the mean of many is a prediction. A state's shares are as the DFT code divides it among the atoms, and another division would give other shares.", "zero_of_the_shifts": "The blank only adds HfO₂ to HfO₂, which should shift nothing, yet its vacuum step lies 0.26 ± 0.05 V from that of the stack with no layer, for an unknown cause. So the zero of these shifts is unsure by about that much, and those from the blank were mostly more negative than the measured ones.", "threshold_shift_of_all_cells_V": {"mean": -1.185, "standard_error": 0.087, "cells": 128, "mean_from_the_stack_with_no_layer": -0.92}, "r2SCAN": {"vacuum_step_hafnia_less_silica_eV": -0.264, "slab_gap_eV": 3.623, "highest_filled_state_shares": {"O": 0.93, "Si": 0.0, "Hf": 0.07, "Ca": 0.0, "Na": 0.0}, "lowest_empty_state_shares": {"O": 0.58, "Si": 0.39, "Hf": 0.0, "Ca": 0.02, "Na": 0.02}, "threshold_shift_V": -1.432, "largest_force_left_eV_per_angstrom": 0.047, "dopants": {"Ca": {"effective_coordination_number": 5.4, "oxygen_bond_angstrom": 2.369, "share_of_its_oxygens_on_Si": 0.59, "share_of_its_oxygens_on_Hf": 0.59}, "Na": {"effective_coordination_number": 4.37, "oxygen_bond_angstrom": 2.366, "share_of_its_oxygens_on_Si": 1.0, "share_of_its_oxygens_on_Hf": 0.33}}, "Si_O_Si_bridges": 39, "oxygens_on_one_Si": 18, "O_O_bonds": 0}, "structure_from_the_learned_potentials": {"cell_angstrom": [10.5, 10.5, 28.0], "elements": "O O O O O Si Si O O O O O O O Si O O Si O O O Si Si Si Si O O Si O O O Si O Si O O O O O O O Si O O O Si O Si O O Si Si O O Si O Si O O Si Si O O O Si O Si O O Si O Si O O O O Hf Hf O Hf Hf O O O O O O O O Hf O O Hf Hf O Hf O Hf Hf O O O Hf O Hf Hf O Hf O Hf O O O O Hf O Hf Hf O Hf O Hf O Hf O O O O O O O O O O O O O O O Hf Hf Hf O O O Ca Na O Na O O Na O Ca Ca Na Ca O", "tags": "00010000110000011110000101110100111110010010011010111110110100111001111021121221221111122221212221111121122211212212122211121112221211222121211211111111111111", "positions_angstrom": [[8.595, 2.858, 5.113], [7.49, 2.323, 7.423], [4.572, 2.184, 7.708], [3.383, 10.109, 14.58], [8.938, 7.068, 8.365], [7.246, 3.088, 6.014], [4.482, 1.883, 6.119], [7.182, 4.684, 6.297], [3.926, 5.06, 13.111], [4.736, 0.107, 9.341], [0.291, 10.341, 7.778], [3.583, 8.041, 5.661], [9.866, 8.601, 6.072], [5.073, 6.066, 6.226], [10.054, 2.414, 5.715], [1.384, 7.196, 11.845], [2.085, 9.707, 12.38], [4.168, 1.67, 9.226], [2.693, 1.915, 9.715], [5.875, 2.416, 5.434], [7.478, 7.368, 6.263], [3.532, 6.531, 6.265], [8.811, 2.454, 8.345], [3.055, 0.33, 13.157], [6.568, 6.095, 6.8], [8.946, 4.118, 8.923], [2.529, 1.81, 13.102], [0.988, 5.659, 11.347], [2.935, 6.519, 7.786], [2.377, 5.262, 10.296], [10.207, 0.818, 5.378], [3.209, 9.513, 6.249], [3.901, 7.721, 12.561], [9.75, 0.534, 14.934], [7.643, 4.461, 12.824], [1.103, 4.466, 12.336], [8.908, 1.179, 9.283], [2.65, 5.409, 5.452], [6.499, 6.269, 8.421], [7.023, 1.215, 11.938], [4.184, 0.282, 5.874], [2.167, 3.931, 5.993], [0.698, 5.784, 8.475], [8.343, 9.506, 7.89], [10.048, 2.59, 7.326], [6.141, 6.76, 9.931], [5.077, 2.299, 10.473], [9.527, 10.202, 8.787], [4.985, 6.003, 10.82], [0.786, 3.398, 5.289], [2.583, 8.28, 11.781], [1.209, 5.038, 16.403], [9.914, 9.527, 10.136], [5.448, 8.24, 9.528], [9.697, 5.652, 9.024], [2.064, 4.099, 7.627], [4.092, 9.128, 9.193], [0.886, 8.555, 16.155], [1.741, 9.798, 5.653], [4.703, 6.248, 12.449], [8.673, 8.107, 7.096], [3.147, 9.31, 7.851], [3.083, 1.286, 16.987], [2.958, 8.654, 10.246], [7.601, 6.07, 12.632], [3.262, 2.797, 5.588], [2.335, 5.307, 8.698], [7.409, 6.692, 10.985], [5.271, 2.64, 13.082], [5.469, 1.558, 11.906], [10.029, 5.864, 10.637], [0.245, 10.005, 6.188], [3.805, 2.778, 22.82], [5.014, 9.953, 19.217], [6.717, 0.502, 14.647], [1.364, 2.777, 22.881], [9.379, 0.801, 18.602], [2.513, 4.527, 22.455], [9.013, 8.026, 20.866], [9.876, 7.673, 15.158], [10.424, 6.276, 21.356], [9.054, 9.782, 22.816], [2.032, 3.73, 15.845], [10.006, 6.335, 19.153], [4.512, 0.236, 12.287], [8.128, 2.502, 18.307], [8.956, 0.599, 16.392], [9.053, 2.781, 22.819], [6.612, 2.779, 22.873], [2.512, 1.027, 22.454], [6.293, 1.029, 21.055], [6.784, 7.519, 18.635], [7.759, 4.528, 22.448], [3.687, 4.675, 18.657], [1.363, 9.775, 22.879], [10.426, 2.778, 21.35], [9.016, 1.035, 20.863], [2.117, 10.089, 16.243], [6.505, 3.412, 17.413], [5.749, 8.912, 16.409], [7.586, 4.991, 17.901], [0.816, 0.888, 15.201], [2.512, 8.025, 22.456], [3.114, 8.892, 17.584], [1.36, 2.449, 17.498], [5.174, 6.279, 21.346], [6.288, 4.529, 21.056], [7.76, 8.028, 22.448], [0.015, 4.146, 17.146], [4.989, 8.224, 18.22], [3.765, 1.029, 20.869], [6.714, 3.252, 15.435], [6.612, 6.279, 22.872], [3.806, 9.781, 22.826], [8.594, 8.05, 18.712], [3.764, 8.033, 20.869], [4.194, 1.276, 18.669], [7.762, 1.029, 22.446], [1.041, 1.028, 21.065], [10.428, 9.776, 21.35], [2.108, 5.654, 17.651], [9.214, 4.387, 18.724], [2.649, 2.873, 18.894], [5.175, 2.778, 21.347], [4.527, 6.397, 19.129], [0.566, 6.016, 15.337], [10.446, 2.662, 19.202], [1.039, 4.529, 21.069], [1.365, 6.276, 22.887], [3.808, 6.279, 22.823], [10.196, 9.476, 19.267], [6.613, 9.78, 22.874], [4.687, 4.321, 17.011], [5.732, 1.382, 17.328], [9.01, 4.535, 20.864], [3.761, 4.533, 20.866], [9.054, 6.278, 22.828], [5.174, 2.992, 19.208], [1.041, 8.023, 21.067], [6.924, 0.033, 16.561], [5.174, 9.78, 21.35], [7.342, 2.51, 13.708], [9.579, 9.54, 14.282], [6.29, 8.03, 21.057], [8.737, 6.922, 13.413], [5.486, 9.131, 14.112], [0.685, 2.981, 13.92], [0.75, 0.61, 17.74], [9.645, 8.486, 11.985], [6.113, 6.678, 13.188], [8.847, 7.721, 16.746], [7.05, 10.321, 10.068], [7.836, 9.984, 18.388], [3.044, 3.429, 11.65], [4.192, 3.584, 14.889], [1.386, 0.212, 10.233], [1.35, 7.798, 18.447], [9.187, 1.769, 14.011]]}, "structure_after_r2SCAN": {"cell_angstrom": [10.5, 10.5, 28.0], "elements": "O O O O O Si Si O O O O O O O Si O O Si O O O Si Si Si Si O O Si O O O Si O Si O O O O O O O Si O O O Si O Si O O Si Si O O Si O Si O O Si Si O O O Si O Si O O Si O Si O O O O Hf Hf O Hf Hf O O O O O O O O Hf O O Hf Hf O Hf O Hf Hf O O O Hf O Hf Hf O Hf O Hf O O O O Hf O Hf Hf O Hf O Hf O Hf O O O O O O O O O O O O O O O Hf Hf Hf O O O Ca Na O Na O O Na O Ca Ca Na Ca O", "tags": "00010000110000011110000101110100111110010010011010111110110100111001111021121221221111122221212221111121122211212212122211121112221211222121211211111111111111", "positions_angstrom": [[8.595, 2.858, 5.113], [7.49, 2.323, 7.423], [4.572, 2.184, 7.708], [3.325, 10.26, 14.448], [8.938, 7.068, 8.365], [7.246, 3.088, 6.014], [4.482, 1.883, 6.119], [7.182, 4.684, 6.297], [3.866, 5.098, 13.039], [4.628, 0.138, 9.37], [0.291, 10.341, 7.778], [3.583, 8.041, 5.661], [9.866, 8.601, 6.072], [5.073, 6.066, 6.226], [10.054, 2.414, 5.715], [1.322, 7.172, 11.834], [2.007, 9.685, 12.286], [4.011, 1.674, 9.176], [2.519, 1.918, 9.602], [5.875, 2.416, 5.434], [7.478, 7.368, 6.263], [3.532, 6.531, 6.265], [8.811, 2.454, 8.345], [2.968, 0.348, 12.984], [6.568, 6.095, 6.8], [8.932, 4.117, 8.912], [2.355, 1.779, 12.764], [0.95, 5.652, 11.309], [2.935, 6.519, 7.786], [2.369, 5.308, 10.286], [10.207, 0.818, 5.378], [3.209, 9.513, 6.249], [3.83, 7.749, 12.548], [9.642, 0.623, 14.61], [7.541, 4.52, 12.602], [1.038, 4.401, 12.219], [8.919, 1.185, 9.282], [2.65, 5.409, 5.452], [6.499, 6.269, 8.421], [6.915, 1.294, 11.695], [4.184, 0.282, 5.874], [2.167, 3.931, 5.993], [0.688, 5.77, 8.463], [8.343, 9.506, 7.89], [10.048, 2.59, 7.326], [6.107, 6.829, 9.894], [4.888, 2.384, 10.391], [9.527, 10.202, 8.787], [4.955, 6.069, 10.775], [0.786, 3.398, 5.289], [2.512, 8.259, 11.724], [1.192, 5.299, 16.101], [9.915, 9.568, 10.15], [5.449, 8.304, 9.463], [9.684, 5.646, 9.001], [2.064, 4.099, 7.627], [4.039, 9.141, 9.202], [0.761, 8.798, 16.027], [1.741, 9.798, 5.653], [4.646, 6.295, 12.404], [8.673, 8.107, 7.096], [3.147, 9.31, 7.851], [2.987, 1.581, 16.731], [2.95, 8.517, 10.2], [7.526, 6.128, 12.548], [3.262, 2.797, 5.588], [2.335, 5.307, 8.698], [7.373, 6.824, 10.942], [5.148, 2.658, 12.945], [5.357, 1.587, 11.764], [9.987, 5.887, 10.609], [0.245, 10.005, 6.188], [3.735, 3.086, 22.534], [4.987, 10.254, 18.937], [6.632, 0.636, 14.378], [1.294, 3.086, 22.595], [9.304, 1.091, 18.312], [2.443, 4.835, 22.169], [8.943, 8.335, 20.58], [9.816, 7.868, 14.956], [10.354, 6.584, 21.07], [8.984, 10.09, 22.53], [1.96, 3.936, 15.589], [9.955, 6.634, 18.87], [4.441, 0.244, 12.153], [8.087, 2.778, 18.025], [8.865, 0.779, 16.068], [8.983, 3.09, 22.533], [6.542, 3.087, 22.587], [2.442, 1.335, 22.168], [6.223, 1.338, 20.769], [6.73, 7.81, 18.398], [7.689, 4.837, 22.162], [3.675, 4.945, 18.387], [1.293, 10.084, 22.593], [10.356, 3.087, 21.064], [8.946, 1.343, 20.577], [1.989, 10.347, 16.055], [6.48, 3.674, 17.142], [5.679, 9.145, 16.186], [7.543, 5.275, 17.589], [0.727, 0.902, 14.795], [2.442, 8.334, 22.17], [3.04, 9.199, 17.396], [1.308, 2.799, 17.32], [5.104, 6.588, 21.06], [6.219, 4.838, 20.77], [7.69, 8.336, 22.162], [-0.044, 4.48, 16.853], [4.928, 8.499, 17.992], [3.695, 1.338, 20.583], [6.704, 3.389, 15.187], [6.543, 6.588, 22.586], [3.736, 10.09, 22.54], [8.535, 8.345, 18.441], [3.694, 8.341, 20.583], [4.142, 1.553, 18.389], [7.692, 1.338, 22.16], [0.971, 1.336, 20.779], [10.358, 10.085, 21.064], [2.093, 5.884, 17.361], [9.158, 4.712, 18.438], [2.632, 3.156, 18.681], [5.105, 3.087, 21.061], [4.467, 6.674, 18.86], [0.629, 6.291, 15.011], [10.394, 2.991, 18.925], [0.969, 4.838, 20.783], [1.295, 6.585, 22.601], [3.738, 6.588, 22.537], [10.16, 9.792, 18.973], [6.543, 10.088, 22.588], [4.666, 4.593, 16.732], [5.637, 1.663, 17.014], [8.94, 4.843, 20.578], [3.691, 4.841, 20.58], [8.984, 6.586, 22.542], [5.145, 3.275, 18.916], [0.971, 8.331, 20.781], [6.831, 0.277, 16.309], [5.104, 10.088, 21.064], [7.266, 2.594, 13.469], [9.427, 9.627, 13.984], [6.22, 8.338, 20.771], [8.677, 6.928, 13.333], [5.409, 9.235, 13.946], [0.628, 3.003, 13.796], [0.639, 0.974, 17.394], [9.535, 8.206, 11.693], [6.055, 6.722, 13.131], [8.728, 7.92, 16.491], [6.962, 10.344, 9.93], [7.774, 10.276, 18.122], [3.052, 3.488, 11.575], [4.142, 3.595, 14.789], [0.895, 0.809, 10.83], [1.332, 8.041, 18.258], [9.116, 1.859, 13.667]]}, "run_times": ["melt and quench of 2 cells with the learned potential PET-MAD, 64 runs (158 atoms): 2,185 to 5,118 s each on 4 vCPUs (AMD EPYC, Intel Xeon).", "r²SCAN relaxation, 128 runs (158 atoms): 114 to 1,376 s each on 16 vCPUs (AMD EPYC, Intel Xeon).", "HSE06 single point, 4 runs (158 atoms): 381 to 628 s each on 16 vCPUs (AMD EPYC)."]}